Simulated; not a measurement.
{"formula": "CrRhSbO6", "space_group": "P4_2nm", "property": "magnetic ordering temperature, exchange couplings and magnons", "method": {"name": "r²SCAN linear response, with a classical Monte Carlo", "program": "The DFT code and UppASD 6.0.2", "known_error": "On insulators it came within a fifth of the measured ordering temperature for 10 of 16 in our first test, but within a quarter for only 3 of 11 in a second, where it gave 0.5 to 5 times the measured one."}, "notes": ["The spins are turned slightly, with all the electrons free to relax, and the energy is mapped on E = −Σ J e·e over pairs of unit vectors, so a positive J favours parallel spins.", "In a ferrimagnet the Curie–Weiss temperature describes only the susceptibility far above the transition, and says little about the transition itself.", "The response is on a k-mesh of 144 points, with 192 empty bands and a smearing of 0.05 eV.", "Moments on 4d and 5d elements, here Rh, often shrink when they're turned far, which this model leaves out. Of the insulators on which we first tested this response against measurement, only one had such spins.", "The response leaves out the U with which the crystal was relaxed.", "The Curie–Weiss temperature is much rougher than an ordering temperature, and can have the wrong sign where couplings compete.", "A coupling's neighbours are the number of such pairs that an atom of its first site has, on average.", "For Cr, Mn, Fe and Ni, r²SCAN's couplings are about 1.1 to 1.7 times too strong (judging by Alaei et al., arXiv:2504.15764). Classical spins order too low, which partly hides that in the temperature.", "The values leave out spin–orbit coupling.", "The remaining notes are on the crystal's structure and ground state.", "The magnetic orders were compared without spin–orbit coupling, which is strong on Rh, and can change which is lowest.", "r²SCAN+U can choose the wrong magnetic order, or give one to a crystal that really has none."], "caution": "Some of these results are doubtful; see the notes after them.", "structure": {"cell": {"a": 4.557, "c": 9.227}, "sites": [["Cr", "2a", 0, 0, 0], ["Rh", "2a", 0, 0, 0.3339], ["Sb", "2a", 0, 0, 0.6668], ["O", "4c", 0.1927, 0.1927, 0.1641], ["O", "4c", 0.1962, 0.1962, 0.5011], ["O", "4c", 0.1945, 0.1945, 0.8354]], "relaxed_in": "r²SCAN+U (U = 1 eV on Cr)", "starting_structure": "a calculated one from the Alexandria database"}, "values": {"curie_temperature_K": 227, "mean_field_temperature_K": 315, "curie_weiss_temperature_K": -59, "model_keeps_the_order": true, "magnon_bandwidth_meV": 290, "spin_wave_stiffness_meV_Å2": 431, "exchange_stiffness_pJ_per_m": 3.6, "mean_spins_with_what_they_induce_μB": {"Cr": 2.52, "Rh": 0.52}, "chief_couplings": [{"pair": "Cr–Rh", "distance_Å": 3.08, "neighbours": 1, "spins": "opposed", "J_meV": -7.5}, {"pair": "Cr–Rh", "distance_Å": 3.57, "neighbours": 2, "spins": "opposed", "J_meV": -22.5}, {"pair": "Cr–Rh", "distance_Å": 3.57, "neighbours": 2, "spins": "opposed", "J_meV": -6.6}, {"pair": "Cr–Rh", "distance_Å": 5.5, "neighbours": 4, "spins": "opposed", "J_meV": -1.6}, {"pair": "Cr–Cr", "distance_Å": 4.56, "neighbours": 4, "spins": "parallel", "J_meV": 0.9}, {"pair": "Cr–Cr", "distance_Å": 5.63, "neighbours": 4, "spins": "parallel", "J_meV": 1.6}, {"pair": "Cr–Cr", "distance_Å": 5.63, "neighbours": 4, "spins": "parallel", "J_meV": -0.3}, {"pair": "Cr–Cr", "distance_Å": 6.44, "neighbours": 2, "spins": "parallel", "J_meV": 2.5}, {"pair": "Cr–Cr", "distance_Å": 6.44, "neighbours": 2, "spins": "parallel", "J_meV": -0.2}]}, "ground_state": {"method": "r²SCAN+U", "program": "dft", "energy_above_hull_meV_per_atom": 24, "magnetic_order": "ferrimagnetic"}, "notes_on_the_results": {"notes": ["In this calculation it has a gap of only 0.09 eV. That is judged on a k-mesh, between whose points so narrow a gap may close.", "All of one atom's couplings add up to: Cr +86.7, Rh +75.5 meV. In such a sum each counts as positive where it favours this order. The model fades them out between 7 and 14 Å, and each sum is of the faded ones, though the chief couplings are given whole. In the model, parallel spins lie 73 meV per spin above this order, with the structure held.", "In the model this order is stable against every small turn, so no spiral, canting or other order lies lower.", "The magnons are from linear spin-wave theory without anisotropy. Their stiffness is the geometric mean of three principal values that run from 340 to 480 meV Å². The highest magnons lie above this calculation's gap of about 0.09 eV, though the theory assumes that they lie far below the electrons' own excitations. So their bandwidth may be far too high.", "With the same couplings, quantum spins that all had one S would have mean-field and Curie–Weiss temperatures (S + 1)/S times as large as these classical ones. But the model's moments differ in size, and if the real spins do too, no such factor holds.", "The remaining notes are on the crystal's structure and ground state.", "The crystal has moments on Rh, which has no U, and in our tests on such compounds so narrow a gap in r²SCAN+U was typically a seventh of HSE06's."]}, "run_times": {"this_property": ["r²SCAN single point (18 atoms, 72 k-points, spin-polarised, light settings): 37 s on 4 vCPUs (Intel Xeon).", "r²SCAN single point with exchange couplings (18 atoms, 144 k-points, spin-polarised): 10 min on 16 vCPUs (Intel Xeon).", "UppASD, classical Heisenberg Monte Carlo temperature scan with the model's ground state and spin waves (4 spins and 482 couplings per cell, supercells of some thousands of spins): 23 s on 16 vCPUs (AMD EPYC).", "Together these used 2.8 vCPU-hours."]}}